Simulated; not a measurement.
{"property": "XPS core-level shifts at a defect", "host": "crystalline InGaZnO₄, with Ga and Zn ordered in rows", "formula": "InGaZnO4", "space_group": "P2/m", "defect": "F on a site of O next to an interstitial F", "symbol": "F_O–F_i(0)", "charge": 0, "series": ["Core-level shifts of F in crystalline InGaZnO₄, with Ga and Zn ordered in rows", "Core-level shifts of the host's atoms around a guest on a site of O next to an interstitial F in crystalline InGaZnO₄, with Ga and Zn ordered in rows"], "method": "Every value is calculated by DFT, and not measured, in the plane-wave PAW program VASP 6.6.1. The cell has 168 sites, on a lattice from r²SCAN in our DFT code, with one mean-value k-point, a cutoff of 410 eV, a finer grid for the density than usual and the PAW files F, Ga_d_GW, In_d, O and Zn. The start is the lowest state of this charge in an earlier search of many sites, shapes and spins, in r²SCAN and HSE06. Its relaxation is in the meta-GGA r²SCAN, as a closed shell. That state's bonds, charges and core levels are used to choose at most three atoms, within 5.5 Å of the defect. On that structure, r²SCAN, the screened hybrid HSE06 and the GGA PBEsol give each one's binding energy as the difference of two total energies (ΔSCF), without and with a whole core hole. Its electron leaves the cell, the valence electrons relax, and the atoms and the other core electrons are held. The hole has no spin, and there is no spin–orbit coupling. Such an energy holds a constant of the PAW file, so only its shift is given, from a reference in the same supercell. Our own code aligns each cell with the perfect one by its far atoms' core levels, and takes out the potential of a charged defect's images, as Kumagai and Oba's point charges (Phys. Rev. B 89, 195205) in the crystal's calculated static permittivity. Bader charges are from critic2, with the smooth valence density summed in the whole density's basins, so they can differ from all-electron ones. The warm-ups start from neutral atoms' density, which in a charged cell draws a harmless warning from VASP's mixer (BRMIX).", "definitions": "A positive shift is to a higher binding energy. It's that between two peaks of one sample, with one Fermi level, in the limit of few defects. A defect that moves the Fermi level also moves all the peaks together, which isn't counted. A charged defect's own potential is counted, with no screening by free carriers or by a nearby defect of the other sign. The initial-state part is from the Kohn–Sham core level in the ground state, and the screening part is the rest, which is negative where the electrons screen the hole better than at the reference. The final state is the one that an SCF with a closed shell reached, and there are no satellites, widths or intensities. Few atoms lie beside a dilute defect, so a shift doesn't show that its peak could be seen. A small v is a vacancy.", "lab_check": "This method missed its lab check, whose mark was a mean miss of 25%. On 36 shifts of a host's atom with one or two known bonds changed, r²SCAN's mean miss was 0.63 eV, or 56% of the measured shifts' mean size (59% in HSE06 and 52% in PBEsol). Of the 34 that were measured at 0.3 eV or more, it gave 33 the right sign and 1 almost no shift, but it gave the smaller shift of Si–H in silicon the wrong sign. All are lines of O, C, Si, Ge or As, so no metal's line was checked, and none was measured at a lone defect in a bulk crystal. They are of the same bond at a surface, at an interface or in a film, where its strain, screening and charge differ. Our shift was too large in 13 of the 14 where our defect was charged (mostly O–H), and too small in 15 of the 22 where it was neutral. On 6 shifts between two forms of a guest, mostly in heavily doped or implanted samples, r²SCAN's mean miss was 2.55 eV (89%), with every sign right. Most of that miss is from two shifts in SiO₂ between forms of opposite charge, which it made about 2.5 times too large.", "known_error": "In our tests in r²SCAN, a cell about twice as large moved 35 shifts at 16 charged defects by a mean 0.02 eV (1.5% of their mean size) and at most 0.08, and 12 shifts at 6 neutral ones by a mean 0.04 eV (6%) and at most 0.15, at a deep defect in silicon. A cutoff of 600 eV with harder PAW files for the light elements moved 20 shifts by a mean 0.01 eV (0.7%). Like atoms' core levels in the perfect cells differ by up to 0.04 eV, and mostly by under 0.01, so a shift of under 0.1 eV means little. Searching 61 defects again, with three times the random moves, found a lower state at 7 of their 183 stable charges (4%).", "lines": [{"line": "F 1s", "atom": "F1", "which": "the defect's own F", "neighbours_in_r²SCAN": "2 Ga at 1.83 to 1.98 Å and 1 F at 2.24 Å", "Bader_charge_in_r²SCAN_e": -0.79, "against": "the line of F_O(+1) in the same crystal", "shift_eV": {"r²SCAN": -0.65, "HSE06": -0.65, "PBEsol": -0.55}, "agreement_between_methods": "The three methods agree on the sign. They span 0.10 eV, or 16% of their mean size.", "parts_in_r²SCAN_eV": {"initial_state": -1.12, "screening": 0.47}, "alignment_and_images_included_in_r²SCAN_eV": -0.23, "reference_sites_in_r²SCAN": [{"neighbours": "1 Zn at 2.15 Å, 3 In at 2.29 to 2.31 Å and 1 O at 2.78 Å", "Bader_charge_e": -0.81}]}, {"line": "F 1s", "atom": "F2", "which": "the defect's own F", "neighbours_in_r²SCAN": "1 Ga at 1.90 Å, 2 Zn at 1.95 to 2.16 Å, 1 F at 2.24 Å and 2 O at 2.35 to 2.36 Å", "Bader_charge_in_r²SCAN_e": -0.78, "against": "the line of F_O(+1) in the same crystal", "shift_eV": {"r²SCAN": -1.32, "HSE06": -1.36, "PBEsol": -1.13}, "agreement_between_methods": "The three methods agree on the sign. They span 0.23 eV, or 18% of their mean size.", "parts_in_r²SCAN_eV": {"initial_state": -1.73, "screening": 0.41}, "alignment_and_images_included_in_r²SCAN_eV": -0.23, "reference_sites_in_r²SCAN": [{"neighbours": "1 Zn at 2.15 Å, 3 In at 2.29 to 2.31 Å and 1 O at 2.78 Å", "Bader_charge_e": -0.81}]}, {"line": "Ga 2p", "atom": "Ga4", "which": "the Ga whose bonds the defect changes most, or one of several such, which is on or near a site of its own, 1.9 Å from the nearest part of the defect", "neighbours_in_r²SCAN": "4 O at 1.89 to 2.11 Å and 2 F at 1.90 to 1.98 Å", "Bader_charge_in_r²SCAN_e": 2.02, "against": "the line of Ga in the perfect crystal", "shift_eV": {"r²SCAN": 0.0, "HSE06": -0.01, "PBEsol": -0.03}, "agreement_between_methods": "The three methods agree that it's within 0.1 eV of zero. They span 0.03 eV.", "parts_in_r²SCAN_eV": {"initial_state": -0.17, "screening": 0.17}, "alignment_and_images_included_in_r²SCAN_eV": 0.03, "reference_sites_in_r²SCAN": [{"neighbours": "5 O at 1.88 to 2.15 Å", "Bader_charge_e": 1.93}]}], "structure_in_r²SCAN": {"shape": "One F lies 0.77 Å from a 4-fold site of O, with 2 Ga at 1.83 to 1.98 Å and 1 F at 2.24 Å. One F lies between the sites, with 1 Ga at 1.90 Å, 2 Zn at 1.95 to 2.16 Å, 1 F at 2.24 Å and 2 O at 2.35 to 2.36 Å. Those two atoms are 2.24 Å apart. The site of O that holds F is of kind 2 of 4, which has 2 Ga at 1.89 to 1.90 Å and 2 Zn at 1.99 to 2.34 Å in the perfect crystal.", "largest_force_eV_per_Å": 0.03, "triplet_above_the_closed_shell_at_this_structure_and_k_point_eV": 2.63, "nearest_and_most_shifted_atoms": {"columns": "atom, x, y and z (Å from the defect's middle), Bader charge (e), and initial-state shift (eV; F 1s, Ga 2p, O 1s and Zn 2p) from its own site in the perfect crystal, or for one of the defect's own atoms from its reference", "rows": ["F1 -0.329 -1.067 -0.091 -0.79 -1.12", "F2 0.329 1.068 0.092 -0.78 -1.73", "Ga3 0.247 -2.804 -0.169 +1.95 +0.23", "Ga4 -1.486 0.533 -0.126 +2.02 -0.17", "Zn5 2.195 0.594 -0.202 +1.35 +0.15", "Zn6 0.293 3.210 -0.157 +1.38 -0.35", "O7 -1.595 2.423 0.099 -1.30 -0.47", "O8 2.181 2.519 0.229 -1.30 -0.35", "O9 0.266 -2.494 1.941 -1.30 +0.19", "O10 0.306 -2.558 -2.068 -1.30 +0.08", "Zn11 0.312 -0.545 2.406 +1.33 +0.32", "O12 -1.383 0.371 1.975 -1.30 +0.07", "O13 -1.393 0.421 -2.056 -1.29 +0.03", "O14 2.030 0.427 2.072 -1.30 +0.14", "O15 -1.398 -3.572 0.183 -1.30 +0.12", "O16 -3.034 -0.514 0.173 -1.30 -0.06", "O17 1.938 -3.532 0.076 -1.30 +0.24", "Ga18 -3.141 3.332 -0.182 +1.92 -0.23", "O19 3.657 3.279 2.174 -1.31 -0.37", "O20 -3.098 3.274 2.115 -1.31 -0.33"]}, "references": {"F_O(+1)": "One F lies on a 4-fold site of O, with 1 Zn at 2.15 Å, 3 In at 2.29 to 2.31 Å and 1 O at 2.78 Å. The site of O that holds F is of kind 3 of 4, which has 1 Zn at 1.98 Å and 3 In at 2.15 to 2.17 Å in the perfect crystal."}, "primitive_cell_Å": ["6.6346 0.0248 0.0275", "-1.6479 2.8543 0.0000", "1.6985 0.9806 8.6074"], "supercell_matrix": [[-2, -3, 1], [0, 3, -1], [-1, -3, -1]], "nearest_image_Å": 13.2}, "run_times": ["r²SCAN relaxation in VASP, with core levels and a triplet's single point, 2 runs (168 to 169 atoms): 1,889 to 3,416 s each on 16 vCPUs (AMD EPYC).", "r²SCAN relaxation of the perfect cell in VASP, with core levels (168 atoms): 1,183 s on 16 vCPUs (AMD EPYC).", "r²SCAN single point in VASP, and its Bader charges in critic2, 3 runs (168 to 169 atoms): 760 to 1,246 s each on 16 vCPUs (AMD EPYC, Intel Xeon).", "r²SCAN single points without a core hole and with each, in VASP, from a semilocal warm-up, 4 runs (168 to 169 atoms): 829 to 4,544 s each on 16 vCPUs (AMD EPYC, Intel Xeon).", "HSE06 single point without a core hole, in VASP, from a semilocal warm-up, 3 runs (168 to 169 atoms): 3,190 to 3,777 s each on 16 vCPUs (AMD EPYC, Intel Xeon).", "HSE06 single point with a core hole, in VASP, from a semilocal warm-up, 9 runs (168 to 169 atoms): 2,551 to 4,693 s each on 16 vCPUs (AMD EPYC, Intel Xeon).", "PBEsol single points without a core hole and with each, in VASP, from a semilocal warm-up, 4 runs (168 to 169 atoms): 424 to 3,202 s each on 16 vCPUs (AMD EPYC, Intel Xeon).", "PBEsol single point without a core hole, in VASP, from a semilocal warm-up (168 atoms): 293 s on 16 vCPUs (AMD EPYC)."]}